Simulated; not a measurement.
{"material": "amorphous SiO₂/largely crystalline HfO₂ with an oxide layer of 75% Al and 25% B", "family": "dipole layers between amorphous silica and largely crystalline hafnia", "design": {"dopant": "Al", "codopant": "B", "share": 25}, "added_cations_1e14_per_cm2": {"Al": 5.44, "B": 1.81}, "method": "Learned potentials made this structure. NEP89 quenched the two films, and PET-MAD relaxed them, and then, with every mass set to 25 u, melted the middle of the stack at 5000 K, held it at 3200 K for 4.5 ps, cooled it to 1400 K in 9 ps and then to 100 K, and relaxed it. r²SCAN at 500 eV (PAW, Γ point, dipole correction) then relaxed it for up to 12 steps, towards 0.12 eV/Å. Atoms tagged 0 stayed where the potentials put them, and those tagged 2 moved as one body. The undoped stacks' and crystalline oxides' values were calculated beforehand in the DFT code, with the same PAW files. A threshold shift is the vacuum step of a blank, which is the same stack with a layer of HfO₂, less this stack's.", "check_against_measurements": "This method missed its check: for six elements, differences between mean shifts were 0.32 V off, where 0.25 was allowed and predicting no change gives 0.44. That supports a large change's direction, and not its size. The other quantities are unchecked. Measured with Al alone, in other stacks: +40 mV for each 10¹⁴/cm² (Suarez-Segovia et al., IEEE Electron Device Letters), and +0.12 V for 0.56 nm of its oxide (Zheng et al., IEEE Transactions on Electron Devices, 2022). No measured shift was compared for B.", "limits": "There is no silicon channel, gate metal or fixed charge, and the layer was put at the interface by hand. The potentials have no explicit long-range electrostatics. PET-MAD's energies favour large dipoles more than r²SCAN's do, so it probably exaggerates differences between layers. The slab's free faces can set its gap. The melt's height is fixed by an assumed volume for each oxide, which the added thickness mostly repeats.", "note": "This is one small glass. Its step scatters from glass to glass by 0.6 to 1.2 V, depending on the layer, so only the mean of many is a prediction. A state's shares are as the DFT code divides it among the atoms, and another division would give other shares.", "zero_of_the_shifts": "The blank only adds HfO₂ to HfO₂, which should shift nothing, yet its vacuum step lies 0.26 ± 0.05 V from that of the stack with no layer, for an unknown cause. So the zero of these shifts is unsure by about that much, and those from the blank were mostly more negative than the measured ones.", "threshold_shift_of_all_cells_V": {"mean": 0.13, "standard_error": 0.077, "cells": 128, "mean_from_the_stack_with_no_layer": 0.394}, "r2SCAN": {"vacuum_step_hafnia_less_silica_eV": -1.393, "slab_gap_eV": 4.066, "highest_filled_state_shares": {"O": 0.94, "Si": 0.0, "Hf": 0.04, "Al": 0.01, "B": 0.0}, "lowest_empty_state_shares": {"O": 0.39, "Si": 0.0, "Hf": 0.6, "Al": 0.0, "B": 0.0}, "threshold_shift_V": 0.597, "largest_force_left_eV_per_angstrom": 0.11, "dopants": {"Al": {"effective_coordination_number": 4.19, "oxygen_bond_angstrom": 1.797, "share_of_its_oxygens_on_Si": 0.3, "share_of_its_oxygens_on_Hf": 0.7}, "B": {"effective_coordination_number": 2.98, "oxygen_bond_angstrom": 1.368, "share_of_its_oxygens_on_Si": 0.33, "share_of_its_oxygens_on_Hf": 0.5}}, "Si_O_Si_bridges": 42, "oxygens_on_one_Si": 12, "O_O_bonds": 0}, "structure_from_the_learned_potentials": {"cell_angstrom": [10.5, 10.5, 28.0], "elements": "O Si O O Si O O O Si O O O Si Si O O Si O O Si Si Si O O O O O O O Si Si O O Si O Si Si O Si O O O O O O O Si O O Si O Si O Si O Si O O O Si O O O Si O O Si Si O O O O O O Hf O O Hf O Hf O Hf O O Hf O O O O O O Hf O O Hf Hf O O Hf O Hf O O O O O O Hf Hf Hf O Hf O Hf Hf O Hf O O O O Hf O O O Hf Hf O O Hf O O O Hf O O Hf O O O Hf O O O O O Al Al O B O B O O O O O O Al O O Al Al Al", "tags": "11101001111001111000000001101101110011010000100011111010011010010000101122212222121121212211212111112211211111222112112211221221122212111222122111111111111111111111", "positions_angstrom": [[1.655, 7.37, 9.926], [5.156, 8.673, 11.104], [6.003, 6.183, 8.893], [5.727, 4.44, 7.102], [3.056, 0.276, 11.298], [9.86, 3.636, 5.702], [4.069, 10.345, 7.441], [6.146, 9.75, 10.414], [0.373, 4.955, 13.681], [6.792, 3.74, 9.387], [5.938, 7.905, 12.346], [3.89, 1.062, 5.098], [5.192, 7.603, 5.886], [6.87, 0.116, 9.283], [0.998, 4.705, 9.629], [3.285, 5.701, 8.851], [1.705, 6.029, 8.999], [2.062, 2.992, 5.451], [9.553, 6.292, 5.86], [6.739, 4.906, 8.26], [4.602, 10.347, 5.896], [10.162, 10.208, 6.328], [0.714, 2.523, 7.638], [4.682, 3.587, 5.014], [3.867, 2.398, 7.357], [0.122, 1.392, 16.071], [9.379, 5.277, 14.236], [0.279, 1.008, 5.531], [8.866, 2.349, 8.246], [9.105, 7.584, 9.783], [3.622, 2.554, 5.737], [9.544, 6.135, 10.343], [5.828, 1.166, 8.634], [4.115, 1.024, 14.042], [6.201, 0.14, 6.063], [4.479, 6.776, 8.73], [1.019, 8.504, 10.908], [10.471, 1.463, 10.219], [4.22, 1.172, 8.383], [0.318, 4.621, 12.117], [7.399, 4.626, 5.126], [4.439, 8.884, 5.188], [8.222, 4.952, 7.573], [5.248, 6.187, 5.092], [3.503, 1.049, 9.879], [1.017, 6.368, 7.568], [5.783, 4.693, 5.509], [9.318, 7.638, 8.196], [4.864, 7.014, 14.883], [8.797, 6.685, 14.765], [1.75, 9.928, 10.913], [10.225, 4.728, 10.644], [0.972, 3.694, 14.423], [8.778, 4.847, 6.026], [0.154, 1.04, 13.118], [7.301, 9.563, 6.566], [8.658, 9.953, 5.787], [9.074, 3.581, 10.556], [0.842, 7.828, 12.358], [10.303, 7.266, 6.952], [7.732, 1.26, 10.172], [10.142, 0.188, 7.882], [4.367, 7.405, 7.257], [8.07, 2.788, 9.547], [7.586, 9.566, 8.168], [0.325, 8.695, 6.298], [10.347, 1.604, 8.65], [0.586, 2.57, 6.023], [8.069, 7.312, 13.397], [6.732, 8.081, 6.163], [7.71, 7.809, 10.482], [4.418, 7.796, 9.984], [8.82, 9.515, 20.971], [5.32, 6.792, 21.171], [1.821, 8.267, 22.556], [8.658, 7.617, 18.305], [3.562, 1.871, 22.98], [0.067, 0.43, 21.45], [5.314, 4.263, 20.974], [0.067, 5.679, 21.457], [3.582, 3.108, 18.128], [5.322, 8.266, 22.561], [3.573, 5.398, 19.364], [2.378, 6.971, 16.457], [7.068, 0.428, 21.458], [3.389, 9.222, 17.435], [7.066, 1.868, 22.985], [1.938, 1.041, 17.742], [0.07, 9.562, 22.924], [1.818, 6.792, 21.169], [0.515, 8.449, 18.281], [8.8, 3.896, 18.852], [1.817, 1.543, 21.164], [4.085, 9.631, 11.79], [8.814, 3.015, 22.561], [1.905, 9.806, 18.75], [5.88, 8.071, 17.953], [6.975, 2.609, 15.633], [7.178, 1.506, 17.164], [5.16, 0.856, 17.391], [1.815, 3.014, 22.558], [7.074, 9.562, 22.934], [10.032, 8.78, 10.379], [8.94, 2.156, 17.887], [3.57, 7.122, 22.98], [1.316, 5.045, 17.043], [3.62, 0.15, 19.477], [5.224, 4.206, 18.826], [9.104, 1.251, 11.983], [3.574, 8.447, 15.545], [0.067, 1.868, 22.981], [3.568, 5.679, 21.455], [8.819, 6.793, 21.17], [1.155, 1.787, 14.553], [1.882, 4.299, 18.868], [8.817, 1.545, 21.168], [10.454, 6.694, 17.519], [5.586, 5.157, 17.062], [3.572, 9.565, 22.932], [0.072, 7.12, 22.985], [0.191, 5.577, 19.326], [8.873, 9.545, 18.69], [5.326, 9.513, 20.975], [5.318, 1.541, 21.171], [6.976, 5.45, 19.323], [8.821, 8.266, 22.558], [7.067, 5.678, 21.459], [0.357, 3.038, 18.893], [3.254, 4.831, 15.672], [3.567, 0.429, 21.454], [7.058, 4.311, 22.935], [1.824, 9.514, 20.971], [4.423, 10.042, 14.61], [5.314, 3.016, 22.56], [7.077, 0.032, 19.303], [10.494, 0.293, 19.177], [5.258, 9.761, 18.72], [8.809, 4.265, 20.977], [7.072, 7.118, 22.986], [1.815, 4.263, 20.974], [7.092, 6.55, 17.589], [0.06, 4.31, 22.931], [3.563, 4.314, 22.932], [5.255, 2.025, 13.625], [2.133, 8.476, 14.215], [8.273, 10.047, 12.385], [4.895, 5.264, 15.427], [3.524, 1.597, 17.151], [6.806, 2.968, 18.67], [2.364, 5.63, 16.288], [3.171, 1.629, 15.328], [1.443, 7.534, 13.546], [2.973, 1.094, 12.759], [9.868, 7.392, 15.697], [7.963, 2.551, 12.895], [8.851, 5.234, 17.4], [7.339, 6.627, 15.518], [8.216, 10.259, 17.021], [7.723, 8.479, 12.085], [5.99, 4.858, 14.038], [1.335, 6.233, 13.984], [6.668, 3.016, 13.957], [0.163, 1.619, 17.812], [6.312, 6.725, 13.846]]}, "structure_after_r2SCAN": {"cell_angstrom": [10.5, 10.5, 28.0], "elements": "O Si O O Si O O O Si O O O Si Si O O Si O O Si Si Si O O O O O O O Si Si O O Si O Si Si O Si O O O O O O O Si O O Si O Si O Si O Si O O O Si O O O Si O O Si Si O O O O O O Hf O O Hf O Hf O Hf O O Hf O O O O O O Hf O O Hf Hf O O Hf O Hf O O O O O O Hf Hf Hf O Hf O Hf Hf O Hf O O O O Hf O O O Hf Hf O O Hf O O O Hf O O Hf O O O Hf O O O O O Al Al O B O B O O O O O O Al O O Al Al Al", "tags": "11101001111001111000000001101101110011010000100011111010011010010000101122212222121121212211212111112211211111222112112211221221122212111222122111111111111111111111", "positions_angstrom": [[1.664, 7.339, 9.949], [5.221, 8.668, 11.087], [6.002, 6.178, 8.891], [5.727, 4.44, 7.102], [3.111, 0.251, 11.28], [9.86, 3.636, 5.702], [4.069, 10.345, 7.441], [6.198, 9.766, 10.419], [0.636, 4.958, 13.571], [6.804, 3.742, 9.387], [6.057, 7.926, 12.308], [3.89, 1.062, 5.098], [5.192, 7.603, 5.886], [6.892, 0.136, 9.275], [1.001, 4.682, 9.54], [3.297, 5.694, 8.849], [1.718, 6.023, 8.984], [2.062, 2.992, 5.451], [9.553, 6.292, 5.86], [6.739, 4.906, 8.26], [4.602, 10.347, 5.896], [10.162, 10.208, 6.328], [0.714, 2.523, 7.638], [4.682, 3.587, 5.014], [3.867, 2.398, 7.357], [0.472, 1.365, 15.929], [9.661, 5.334, 14.132], [0.279, 1.008, 5.531], [8.869, 2.34, 8.245], [9.139, 7.569, 9.776], [3.622, 2.554, 5.737], [9.578, 6.132, 10.353], [5.83, 1.171, 8.637], [4.356, 1.087, 13.931], [6.201, 0.14, 6.063], [4.479, 6.776, 8.73], [1.049, 8.49, 10.925], [10.53, 1.467, 10.206], [4.22, 1.172, 8.383], [0.487, 4.612, 12.014], [7.399, 4.626, 5.126], [4.439, 8.884, 5.188], [8.222, 4.952, 7.573], [5.248, 6.187, 5.092], [3.519, 1.047, 9.874], [1.017, 6.368, 7.568], [5.783, 4.693, 5.509], [9.318, 7.638, 8.196], [5.145, 7.072, 14.794], [9.078, 6.77, 14.564], [1.798, 9.907, 10.907], [10.277, 4.721, 10.6], [1.237, 3.68, 14.281], [8.778, 4.847, 6.026], [0.318, 1.002, 13.024], [7.301, 9.563, 6.566], [8.658, 9.953, 5.787], [9.115, 3.596, 10.518], [0.883, 7.87, 12.4], [10.303, 7.266, 6.952], [7.756, 1.271, 10.173], [10.142, 0.188, 7.882], [4.367, 7.405, 7.257], [8.085, 2.794, 9.549], [7.586, 9.566, 8.168], [0.325, 8.695, 6.298], [10.347, 1.604, 8.65], [0.586, 2.57, 6.023], [8.298, 7.314, 13.189], [6.732, 8.081, 6.163], [7.726, 7.82, 10.408], [4.449, 7.798, 9.983], [9.157, 9.697, 20.763], [5.658, 6.974, 20.962], [2.158, 8.449, 22.348], [9.001, 7.759, 18.087], [3.9, 2.053, 22.772], [0.404, 0.612, 21.242], [5.651, 4.445, 20.765], [0.404, 5.861, 21.249], [3.924, 3.254, 17.959], [5.66, 8.448, 22.352], [3.894, 5.554, 19.16], [2.61, 7.041, 16.322], [7.406, 0.61, 21.249], [3.693, 9.312, 17.282], [7.404, 2.05, 22.777], [2.274, 1.217, 17.616], [0.408, 9.744, 22.715], [2.156, 6.974, 20.96], [0.804, 8.657, 18.021], [9.119, 4.058, 18.644], [2.154, 1.725, 20.956], [4.134, 9.606, 11.77], [9.152, 3.197, 22.353], [2.223, 9.965, 18.563], [6.209, 8.211, 17.756], [7.104, 2.746, 15.517], [7.49, 1.641, 17.022], [5.472, 0.976, 17.213], [2.152, 3.196, 22.349], [7.411, 9.744, 22.725], [10.054, 8.762, 10.408], [9.279, 2.369, 17.604], [3.907, 7.304, 22.772], [1.57, 5.095, 16.824], [3.952, 0.304, 19.275], [5.549, 4.349, 18.647], [9.236, 1.248, 11.952], [3.864, 8.501, 15.411], [0.404, 2.05, 22.773], [3.906, 5.861, 21.247], [9.157, 6.975, 20.961], [1.426, 1.772, 14.369], [2.201, 4.449, 18.668], [9.154, 1.727, 20.96], [10.805, 6.856, 17.286], [5.908, 5.294, 16.906], [3.91, 9.747, 22.723], [0.409, 7.302, 22.776], [0.574, 5.79, 19.111], [9.219, 9.683, 18.475], [5.663, 9.695, 20.767], [5.656, 1.723, 20.963], [7.318, 5.606, 19.126], [9.159, 8.448, 22.35], [7.405, 5.86, 21.25], [0.667, 3.196, 18.742], [3.542, 4.907, 15.518], [3.905, 0.611, 21.246], [7.395, 4.493, 22.726], [2.162, 9.696, 20.762], [4.681, 10.103, 14.479], [5.652, 3.198, 22.351], [7.403, 0.204, 19.09], [10.803, 0.47, 18.984], [5.585, 9.897, 18.538], [9.146, 4.447, 20.768], [7.409, 7.3, 22.777], [2.152, 4.445, 20.766], [7.423, 6.702, 17.404], [0.397, 4.492, 22.722], [3.901, 4.496, 22.723], [5.467, 2.08, 13.424], [2.419, 8.478, 14.081], [8.328, 10.094, 12.37], [5.182, 5.321, 15.305], [3.852, 1.736, 17.002], [7.141, 3.106, 18.52], [2.623, 5.691, 16.102], [3.461, 1.722, 15.209], [1.663, 7.539, 13.48], [3.112, 1.118, 12.721], [10.168, 7.518, 15.448], [8.182, 2.619, 12.839], [9.196, 5.389, 17.206], [7.634, 6.726, 15.34], [8.525, 10.397, 16.834], [7.825, 8.538, 11.986], [6.229, 4.922, 13.886], [1.656, 6.207, 13.842], [6.853, 3.096, 13.83], [0.486, 1.78, 17.636], [6.559, 6.757, 13.715]]}, "run_times": ["melt and quench of 2 cells with the learned potential PET-MAD, 64 runs (164 atoms): 2,180 to 7,327 s each on 4 vCPUs (AMD EPYC, Intel Xeon).", "r²SCAN relaxation, 128 runs (164 atoms): 112 to 1,046 s each on 16 vCPUs (AMD EPYC, Intel Xeon).", "HSE06 single point, 4 runs (164 atoms): 366 to 703 s each on 16 vCPUs (AMD EPYC)."]}